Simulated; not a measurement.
{"formula": "Sr2Pd3", "space_group": "Cmce", "property": "electric field gradients and quadrupole couplings", "method": {"name": "r²SCAN", "program": "our DFT code", "known_error": "In our tests on 74 crystals, 83 quadrupole couplings of various elements lay typically 10% from the measured ones, and within 25% four times in five, though small ones can be far off."}, "notes": ["The gradients are for atoms at rest. Vzz is the tensor's principal value of largest size. A coupling is the size of eQVzz/h, for the isotope's tabulated quadrupole moment Q (Stone, IAEA, INDC(NDS)-0833, 2021). A site's number counts its element's sites in the structure's order."], "caution": "Some of these results are doubtful; see the notes after them.", "values": {"sites": {"Sr": {"Vzz_1e21_V_per_m2": -3.33, "asymmetry": 0.59, "isotope": "87Sr", "quadrupole_coupling_size_MHz": 24.5, "highest_NQR_line_MHz": 3.97}, "Pd1": {"Vzz_1e21_V_per_m2": -9.83, "asymmetry": 0.34, "Vzz_axis": "at 31° to its shortest bond (to Pd)", "isotope": "105Pd", "quadrupole_coupling_size_MHz": 157, "highest_NQR_line_MHz": 46.1}, "Pd2": {"Vzz_1e21_V_per_m2": -12.1, "asymmetry": 0.45, "Vzz_axis": "at 36° to its shortest bond (to Pd)", "isotope": "105Pd", "quadrupole_coupling_size_MHz": 193, "highest_NQR_line_MHz": 55.7}}}, "structure": {"cell": {"a": 5.589, "b": 10.085, "c": 8.31}, "sites": [["Sr", "8f", 0, 0.155, 0.4039], ["Pd", "4a", 0, 0, 0], ["Pd", "8e", 0.25, 0.4026, 0.25]], "relaxed_in": "r²SCAN", "starting_structure": "a calculated one, made by putting other elements into a structure from the Materials Project or the Crystallography Open Database and relaxing it with the learned potential PET-OMat"}, "ground_state": {"method": "r²SCAN", "program": "our DFT code", "energy_above_hull_meV_per_atom": 0, "magnetic_order": "none"}, "notes_on_the_results": {"notes": ["By Löwdin's projections, Pd1's d orbitals hold 9.42 electrons, and dxy + dx²−y² − (dxz + dyz)/2 − dz² is +0.09, with z along the axis of Vzz; Pd2's d orbitals hold 9.43 electrons, and dxy + dx²−y² − (dxz + dyz)/2 − dz² is +0.07, with z along the axis of Vzz. These counts move charge from anions to cations, so they compare only between sites with like neighbours, and to about 0.03 electron. A positive imbalance makes Vzz more positive, but uneven p orbitals, which aren't counted, often outweigh it.", "The gradient at Pd1 and Pd2 is what is left of large parts that cancel. In our repeats of gradients over 0.3 × 10²¹ V/m² that passed our other checks, our DFT code's and VASP's sizes differed by over a quarter at 3 of 36 sites of Pd and 12 of 55 of Pt.", "At Sr, a coarser mesh of k-points may change the gradient by up to a quarter, or by 0.04 × 10²¹ V/m² where it is small."]}, "run_times": {"this_property": ["Our DFT code, r²SCAN single point with electric field gradients, 2 runs (10 atoms): 13 s (768 k-points) and 23 s (1,680 k-points) on 16 vCPUs (AMD EPYC).", "Our DFT code, r²SCAN single point (10 atoms, 400 k-points): 42 s on 4 vCPUs (AMD EPYC).", "Together these used 12 vCPU-minutes."]}}